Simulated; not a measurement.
{"formula": "BiB3O6", "space_group": "P2_1/c", "property": "point defect", "of": {"defect": "N on O's site", "site": ["O", "4e", 0.1481, 0.6266, 0.6173]}, "method": {"name": "r²SCAN supercell at one k-point, searched from several starting structures in PBEsol, corrected for its size, and set against HSE06's band edges", "program": "VASP 6.6.1, with our DFT code for the band edges and the permittivity, and pydefect 0.10.1 for the correction", "known_error": "Twenty-four acceptors' levels were 0.26 eV from measured ones on average, and mostly too deep; formation energies were 0.5 eV off for Schottky and Frenkel pairs, nearly all in halides, and a like calculation of neutral oxygen vacancies was 0.8 eV off."}, "notes": ["The remaining notes are on the crystal's structure and ground state.", "With spin–orbit coupling a gap in r²SCAN is usually too narrow, so it needn't be nearer the real one than the gap without."], "caution": "Some of these results are doubtful; see the notes after them.", "values": {"host_band_gap_eV": 4.93, "stable_charges": [2, 1, 0, -1], "transition_levels": [{"charges": "+2/+1", "above_valence_band_eV": 0.49, "below_conduction_band_eV": 4.44}, {"charges": "+1/0", "above_valence_band_eV": 1.02, "below_conduction_band_eV": 3.92}, {"charges": "0/-1", "above_valence_band_eV": 2.07, "below_conduction_band_eV": 2.86}], "formation_energy_with_fermi_level_at_valence_band_top_eV": {"+2": 0.99, "+1": 1.48, "0": 2.5, "-1": 4.57}, "formation_energy_with_fermi_level_in_mid_gap_eV": 2.1, "growth_for_these_energies": {"favours_the_defect": "most", "chemical_potentials_from_elements_at_0_K_eV": {"N": -1.03, "O": -2.63}, "in_equilibrium_with": ["elemental Bi", "N₂ gas at 1000 K and 1 bar", "solid B₂O₃ from the Materials Project"]}, "unpaired_electrons": {"+2": 1, "+1": 0, "0": 1, "-1": 0}, "capture_of_a_carrier": {"charge_before": 0, "captures": "electron", "zero_phonon_line_eV": 2.86, "relaxation_energy_eV": 1.58, "mean_phonon_energy_meV": 99, "huang_rhys_factor": null, "classical_barrier_to_nonradiative_capture_eV": 0.26, "emission_peak_if_radiative_eV": 1.29, "emission_width_at_300_K_eV": 0.95}}, "structure": {"cell": {"a": 4.263, "b": 11.713, "c": 7.278, "beta": 91.02}, "sites": [["Bi", "4e", 0.1609, 0.1149, 0.3695], ["B", "4e", 0.2, 0.0926, 0.8687], ["B", "4e", 0.3105, 0.6253, 0.4348], ["B", "4e", 0.319, 0.6614, 0.7941], ["O", "4e", 0.1481, 0.6266, 0.6173], ["O", "4e", 0.1929, 0.5296, 0.3215], ["O", "4e", 0.2117, 0.7223, 0.3246], ["O", "4e", 0.2288, 0.5795, 0.9389], ["O", "4e", 0.3441, 0.1581, 0.7258], ["O", "4e", 0.3559, 0.1162, 0.0411]], "relaxed_in": "r²SCAN", "starting_structure": "a calculated one from the Materials Project"}, "ground_state": {"method": "r²SCAN", "program": "our DFT code", "energy_above_hull_meV_per_atom": 0, "magnetic_order": "none"}, "notes_on_the_results": {"notes": ["Charges from +3 to −1 were calculated, in a supercell of 120 atoms whose images lie 8.5 Å apart. There, at one mean-value k-point, away from Γ, VASP relaxed 16 defect structures with PBEsol, and then, with r²SCAN, the best at each charge that the defect held. A relaxation stops, often at its first step in the second functional, once it is predicted to gain under 4 meV more in the first or 8 meV in the second, and that gain is counted. One that runs out of steps may have up to 50 meV left. The size correction (after Kumagai and Oba) uses a static permittivity of 11 to 26 by axis. Of three sites it is on the one that is lowest at a charge of −1, by 0.22 and 0.40 eV in PBEsol. Its other charges were started only there, and on another site its levels may differ. Of the six sites that O has, only three were calculated.", "Aligned by the mean electrostatic potential, HSE06's valence-band top lies 0.72 eV below r²SCAN's, and its conduction-band bottom 0.23 eV above r²SCAN's, whose gap is 3.98 eV with the supercell's settings. These values leave out spin–orbit coupling, which narrows the ground state's gap by 0.54 eV. Unless it is said below, a deep level stays put while those edges move, so its depth changes by that edge's shift.", "At a charge of −1, it has 3 B at 1.52 Å, where O had 3 B at 1.51 to 1.54 Å, and lies 0.3 Å off the site. At a charge of 0, with one unpaired electron and 67% of the atoms' spin on one N, it has 3 B at 1.54 Å, where O had 3 B at 1.51 to 1.54 Å. At a charge of +1, it has 3 B at 1.51 to 1.57 Å and 1 O at 1.51 Å, where O had 3 B at 1.51 to 1.54 Å, and one O atom has moved 0.8 Å towards the defect's site. At a charge of +2, with one unpaired electron and 35% of the atoms' spin on one O and one N, it has 1 O at 1.45 Å and 3 B at 1.51 to 1.62 Å, where O had 3 B at 1.51 to 1.54 Å, and one O atom has moved 0.9 Å towards the defect's site.", "At a charge of 0 the defect can capture an electron from the conduction-band bottom, which frees 2.86 eV. The atoms then move, by 9.2 amu^½ Å in mass-weighted distance, and give 1.58 eV to phonons, so the emission peaks at 1.29 eV. Of that relaxation, 0.39 eV is the correction for the cell's size, mostly for the ions' polarisation beyond it. The motion and its forces are only those within the cell. By the forces that set off that motion, the phonons' mean energy is 99 meV, and so the Huang–Rhys factor is 16. That makes the band 0.93 eV wide at half its height in the cold, and 0.95 eV at 300 K. The two states' parabolas cross 0.26 eV up, which is the classical barrier to capture without light. Any error in HSE06's gap passes into these energies. Stiff modes rule the phonons' mean energy, and far softer ones the atoms' motion, so that Huang–Rhys factor can't be trusted. The electron is taken from its band's edge, though by this method it first traps itself in this crystal, by 0.72 eV, which would lower the zero-phonon line by as much. In our tests in GaN, this method's emission peaks were 0.15 to 0.9 eV too low.", "With the Fermi level at the valence-band top, the formation energy is 2.15 eV at a charge of +3. By these runs that charge is never stable, and in a larger cell the defect may not keep it.", "N₂ and O₂ are taken as no richer than at 1000 K and 1 bar, and all else is at 0 K. With the Fermi level less than 0.36 eV below the conduction-band bottom its energy is below zero, so it would form until it had pushed the Fermi level back.", "The level (+2/+1) lies inside r²SCAN's own valence band, and would leave the gap if it moved with that edge to HSE06's. By this method, the last hole at a charge of +2 is bound hardly more deeply, if at all, than one that traps itself in the perfect crystal, which gains 0.61 eV with its self-interaction avoided. So it may belong or pass to the host, and that charge may not be stable. Only the nearest neighbours are listed, so longer bonds may be left out. In such a compound of Bi, HSE06's gap may be too wide as well as too narrow, and the levels' depths err with it. The edges' error also passes into the formation energies of charged states, and of those with a shallow or localised carrier.", "Another form of this crystal is 4 meV per atom lower, so this one may be unstable to a distortion that this supercell can't hold.", "The remaining notes are on the crystal's structure and ground state.", "Without spin–orbit coupling, a wide gap in r²SCAN of an oxide of Bi is typically within about 10% of the measured edge of absorption."]}, "run_times": {"this_property": ["Our DFT code, r²SCAN single point (40 atoms, 24 k-points): 19 s on 4 vCPUs (AMD EPYC).", "Our DFT code, HSE06 single point with band energies (40 atoms, 20 k-points, bands at 4 k-points): 2.9 min on 16 vCPUs (AMD EPYC).", "Our DFT code, r²SCAN single point with band energies (40 atoms, 56 k-points, bands at 4 k-points): 15 s on 16 vCPUs (AMD EPYC).", "Our DFT code, r²SCAN DFPT Γ-point phonons, permittivity and Born charges with their ground state (40 atoms, 24 k-points, further k-points of its own for the field's response): 87 s on 16 vCPUs (AMD EPYC).", "pydefect, finite-size charge corrections, 19 runs: 2 to 3 s each on 4 vCPUs, summing to 44 s.", "Its runs, timed or not, include those on the perfect crystal, and any on an element, but not those behind its hull of competing phases."]}}